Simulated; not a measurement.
{"formula": "CsTi3Si2O(PO4)6", "space_group": "C2/c", "property": "a calculation that gave no result", "of": {"calculation": "magnetocrystalline anisotropy", "settings": {"functional": "r2SCAN", "self-consistent": false}}, "method": {"name": "magnetocrystalline anisotropy, for the crystal as relaxed in r²SCAN+U (U = 1.4 eV on Ti)", "program": "dft"}, "notes": ["The remaining notes are on the crystal's structure and ground state.", "r²SCAN+U can choose the wrong magnetic order, or give one to a crystal that really has none.", "A U can give moments to a compound with one d electron that really has none, as it does the metal SrVO₃, and VO₂, whose ions really pair.", "With a U, an order of the d orbitals can distort a crystal far more than it really does."], "caution": "The crystal's structure or ground state is in some doubt; see the notes after the results.", "structure": {"cell": {"a": 8.218, "b": 14.246, "c": 17.65, "beta": 90.5}, "sites": [["Cs", "4e", 0, 0.3358, 0.25], ["Ti", "4e", 0, 0.6657, 0.25], ["Ti", "8f", 0.0004, 0.3332, 0.4808], ["Si", "8f", 0.0014, 0.0002, 0.5898], ["P", "8f", 0.1424, 0.4757, 0.6086], ["P", "8f", 0.1447, 0.1919, 0.6088], ["P", "8f", 0.2173, 0.1673, 0.1083], ["O", "4a", 0, 0, 0], ["O", "8f", 0.026, 0.2224, 0.5463], ["O", "8f", 0.0384, 0.4411, 0.0826], ["O", "8f", 0.0683, 0.0991, 0.122], ["O", "8f", 0.0861, 0.4412, 0.6841], ["O", "8f", 0.1177, 0.0829, 0.6218], ["O", "8f", 0.1213, 0.2377, 0.6841], ["O", "8f", 0.1445, 0.2612, 0.0839], ["O", "8f", 0.1542, 0.4014, 0.5464], ["O", "8f", 0.1789, 0.298, 0.417], ["O", "8f", 0.1791, 0.3758, 0.9539], ["O", "8f", 0.1801, 0.0163, 0.878], ["O", "8f", 0.1988, 0.3229, 0.8161]], "relaxed_in": "r²SCAN+U (U = 1.4 eV on Ti)", "starting_structure": "a measured one from the Crystallography Open Database"}, "ground_state": {"method": "r²SCAN+U", "program": "dft", "energy_above_hull_meV_per_atom": 0, "magnetic_order": "ferromagnetic", "kind_of_order_is_decided_in_this_method": false}, "notes_on_the_results": {"notes": ["The anisotropy is not settled, since second variation couldn't be solved, and self-consistent runs alone aren't made for an order of so low a symmetry. The finest k-mesh has 12 points, with a smearing of 0.05 eV.", "The remaining notes are on the crystal's structure and ground state.", "The crystal's relaxation began in space group P-31c with 74 atoms in the primitive cell, and didn't keep that symmetry.", "The magnetic order is undecided, since the lowest states are too close to rank with confidence."]}, "run_times": {"this_calculation": ["r²SCAN single point with force-theorem magnetic anisotropy, stopped by an error (148 atoms, 12 k-points, spin-polarised): 19 min on 32 vCPUs (AMD EPYC).", "r²SCAN single point (148 atoms, 12 k-points, spin-polarised): 12 min on 16 vCPUs (AMD EPYC).", "pymatgen, Ewald sums of magnetic dipoles: 1 s on 4 vCPUs (AMD EPYC).", "Together these used 13 vCPU-hours."]}}